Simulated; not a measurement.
{"formula": "LaCoN3", "space_group": "Cmmm", "property": "relaxed structure and formation energy", "method": {"name": "r²SCAN", "program": "dft", "known_error": "On magnetic metals in our tests, it missed measured formation enthalpies by 0.08 eV per atom and volumes by 2% on average. Its competing phases and elements may have used any of our builds. Put on one zero, their energies agreed within 0.13 meV per atom in nine of ten, but about one magnetic run in fifty ended in another state."}, "notes": ["A learned potential took the relaxation's first steps, and DFT finished it. No distortion of lower symmetry was looked for, except any that an order of spins or orbitals brings, so the crystal may be unstable against one.", "The hull is built from a list of measured and predicted phases of these elements, in the same method. Most of those were relaxed by a learned potential and then loosely by DFT, which in a few left the potential's cell as it was.", "In our tests the cohesive energies of 22 transition metals missed by 0.4 eV per atom on average, and a compound carries its elements' errors in proportion.", "The states at the Fermi level are averaged over about 0.1 eV.", "A label such as N1 counts that element's sites, in the structure's order.", "r²SCAN can give a metal moments that are too large, or that the real one lacks, and can choose the wrong order.", "r²SCAN puts the magnetic metals Cr, Fe and Co too low in energy beside many of their compounds, so this crystal's energy above the hull may be too high."], "caution": "Some of these results are doubtful; see the notes after them.", "structure": {"cell": {"a": 5.486, "b": 13.352, "c": 3.526}, "sites": [["La", "4i", 0, 0.1582, 0], ["Co", "4j", 0, 0.3525, 0.5], ["N", "4f", 0.25, 0.25, 0.5], ["N", "8q", 0.2241, 0.4543, 0.5]], "relaxed_in": "r²SCAN", "before_relaxation": {"source": "a calculated one from the Alexandria database", "space_group": "Cmmm", "cell": {"a": 5.512, "b": 13.456, "c": 3.525}, "sites": [["La", "4i", 0, 0.16, 0], ["Co", "4j", 0, 0.3523, 0.5], ["N", "4f", 0.25, 0.25, 0.5], ["N", "8q", 0.2244, 0.4546, 0.5]]}}, "values": {"formation_energy_eV_per_atom": -0.58, "energy_above_hull_meV_per_atom": 63, "cohesive_energy_eV_per_atom": 5.18, "band_gap_eV": 0.0, "states_at_fermi_level_per_eV_per_atom": 0.19, "unenhanced_sommerfeld_coefficient_mJ_per_K2_per_mol_of_atoms": 0.45, "density_g_per_cm3": 6.17, "volume_Å3_per_atom": 12.91, "magnetic_order": "antiferromagnetic", "kind_of_order_is_decided_in_this_method": true, "net_moment_μB_per_formula_unit": 0.0, "dimensions_of_bonding": 3, "is_polar": false, "nearest_neighbours_Å": {"N–N": 1.22, "Co–N": 1.83, "La–N": 2.55}, "neighbours": {"La": "8 N (4 at 2.55 and 4 at 2.77 Å), 6 Co (2 at 3.14 and 4 at 3.26 Å) and 4 La (2 at 3.53 and 2 at 3.68 Å) [distorted LaN₈ cube; 4 more N at 3.58 Å]", "Co": "4 N (2 at 1.83 and 2 at 1.94 Å) and 6 La (2 at 3.14 and 4 at 3.26 Å) [CoN₄ square, angles 84 to 93°]", "N1": "2 Co at 1.94 Å (180° apart) and 4 La at 2.55 Å", "N2": "1 N at 1.22 Å, 1 Co at 1.83 Å (N–N–Co 138°) and 2 La at 2.77 Å"}, "shortest_distances_of_other_pairs_Å": {"Co–Co": 3.53}, "lowest_mixture_of_other_formulas": [{"formula": "La2CoN3", "space_group": "Immm", "share_of_atoms": 0.6, "formation_energy_eV_per_atom": -1.063, "structure_is_from": "OQMD"}, {"formula": "N2", "space_group": "Pa-3", "share_of_atoms": 0.3, "formation_energy_eV_per_atom": -0.016, "structure_is_from": "the Materials Project"}, {"formula": "Co", "share_of_atoms": 0.1}], "energy_above_that_mixture_meV_per_atom": 63}, "notes_on_the_results": {"notes": ["Through its 8 N, La shares faces with 2 La, edges with 2 La and 6 Co, and corners with 4 La. Through its 4 N, Co shares edges with 6 La, and corners with 2 Co (Co–N–Co 180°).", "The formation energy is relative to double hcp La, ferromagnetic fcc Co (lower in r²SCAN than its usual form) and N₂ molecules.", "Another structure of this formula, one from the Materials Project in space group C2/m, lies 27 meV per atom below the crystal. That structure has a formation energy of −0.606 eV per atom and 15.7 Å³ per atom, and is listed with 10 atoms in its primitive cell. On its own mesh of k-points, that structure's gap is 0.7 eV in r²SCAN (a full calculation, which looks between those k-points, may find it up to 1 eV narrower, or closed).", "It has no gap, as the valence and conduction bands overlap, by at least 0.21 eV.", "Its bands, in r²SCAN, touch or overlap only slightly, and that functional can close a real gap."]}, "run_times": {"relaxation_and_ground_state": ["The learned potential PET-OMat, first guess at the structure, which DFT may not use (10 atoms): 12 s on 4 vCPUs (AMD EPYC).", "r²SCAN single point, 12 runs (10 atoms): from 12 s (320 k-points, light settings) to 48 s (224 k-points, spin-polarised, light settings) on 4 vCPUs (Intel Xeon), summing to 5.0 min.", "r²SCAN single point, 16 runs (spin-polarised): from 4 s (20 atoms, 120 k-points, light settings) to 47 s (10 atoms, 720 k-points) on 16 vCPUs, summing to 3.6 min.", "r²SCAN relaxation, 10 runs (spin-polarised): from 7 s (10 atoms, 280 k-points, 6 steps) to 63 s (20 atoms, 360 k-points, 5 steps) on 16 vCPUs, summing to 3.9 min.", "r²SCAN single point with band energies, 3 runs (20 atoms, 360 k-points, spin-polarised): from 29 s (bands at 36 k-points) to 58 s (bands at 169 k-points) on 16 vCPUs (Intel Xeon), summing to 2.1 min.", "Together these used 2.9 vCPU-hours."]}}